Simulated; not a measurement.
{"formula": "Zn2TeS", "space_group": "P-4m2", "property": "Seebeck coefficient against doping and temperature", "of": {"carriers": "electrons"}, "method": {"name": "Boltzmann equation at a constant relaxation time, on r²SCAN's bands with spin–orbit coupling", "program": "The DFT code and BoltzTraP2 26.3.1", "known_error": "In our only tests with gaps over 1 eV in r²SCAN, on three oxides and TiCoSb, whose gaps reach 2.2 eV, it fell short of all 14 measured coefficients, typically by a third."}, "notes": ["BoltzTraP2 interpolated the bands from 213 k-points that symmetry leaves distinct, and misses further points near the edges by about 1 meV.", "Each mass is that of one parabolic band with as many electrons and the same conductivity or Seebeck coefficient.", "The values without an axis are for grains of all orientations side by side.", "While one sign of carrier conducts, the coefficient depends on how the relaxation time changes with energy, and not on its length. The second set of values has scattering in proportion to the density of states, which in doped crystals missed measurements by more, nearly always falling short, and sometimes had the wrong sign.", "Doping only moves the Fermi level in the static crystal's bands, which is crude at 10²¹ per cm³. Phonon drag and polarons are left out, and whether the crystal can be so doped or so heated isn't calculated.", "The remaining notes are on the crystal's structure and ground state.", "The gap in r²SCAN is typically 20 to 30% too narrow, by our tests.", "With spin–orbit coupling a gap in r²SCAN is usually too narrow, so it needn't be nearer the real one than the gap without."], "caution": "Some of these results are doubtful; see the notes after them.", "structure": {"cell": {"a": 4.081, "c": 5.728}, "sites": [["Zn", "2g", 0, 0.5, 0.2813], ["Te", "1a", 0, 0, 0], ["S", "1c", 0.5, 0.5, 0.5]], "relaxed_in": "r²SCAN", "starting_structure": "a calculated one from the Open Quantum Materials Database"}, "values": {"net_doping_per_cm3": [1e+18, 1e+19, 1e+20, 1e+21], "seebeck_coefficient_microvolt_per_K": {"300 K": [-268, -104, -30, null], "600 K": [-361, -178, -60, null], "900 K": [-420, -231, -93, null]}, "seebeck_coefficient_with_scattering_by_density_of_states_microvolt_per_K": {"300 K": [-215, -65, -8, null], "600 K": [-302, -123, -18, null], "900 K": [-355, -167, -31, null]}, "seebeck_coefficient_by_axis_microvolt_per_K": {"a": {"300 K": [-268, -104, -30, null], "600 K": [-361, -178, -61, null], "900 K": [-421, -231, -94, null]}, "c": {"300 K": [-268, -105, -29, null], "600 K": [-361, -178, -59, null], "900 K": [-420, -230, -91, null]}}, "conductivity_over_relaxation_time_1e18_per_ohm_m_s": {"300 K": [0.15, 1.4, 10, null], "600 K": [0.14, 1.3, 10, null], "900 K": [0.13, 1.2, 9.7, null]}, "conductivity_over_relaxation_time_by_axis_1e18_per_ohm_m_s": {"a": {"300 K": [0.15, 1.4, 9.9, null], "600 K": [0.13, 1.3, 9.7, null], "900 K": [0.12, 1.2, 9.4, null]}, "c": {"300 K": [0.17, 1.5, 11, null], "600 K": [0.15, 1.4, 11, null], "900 K": [0.14, 1.3, 10, null]}}, "undoped_seebeck_coefficient_microvolt_per_K": {"600 K": -498, "900 K": -340}, "undoped_seebeck_coefficient_with_scattering_by_density_of_states_microvolt_per_K": {"600 K": -902, "900 K": -653}, "undoped_seebeck_coefficient_by_axis_microvolt_per_K": {"a": {"600 K": -379, "900 K": -254}, "c": {"600 K": -762, "900 K": -526}}, "undoped_conductivity_over_relaxation_time_1e18_per_ohm_m_s": {"600 K": 1.9e-05, "900 K": 0.0019}, "undoped_conductivity_over_relaxation_time_by_axis_1e18_per_ohm_m_s": {"a": {"600 K": 1.9e-05, "900 K": 0.002}, "c": {"600 K": 1.8e-05, "900 K": 0.0018}}, "undoped_carriers_of_each_sign_per_cm3": {"600 K": 98000000000000.0, "900 K": 1.1e+16}, "fermi_level_above_the_conduction_band_bottom_eV": {"300 K": [-0.01, 0.09, 0.36, null], "600 K": [-0.08, 0.06, 0.35, null], "900 K": [-0.18, 0.01, 0.33, null]}, "conductivity_mass_in_electron_masses": {"300 K": [0.18, 0.2, 0.27, null], "600 K": [0.2, 0.21, 0.28, null], "900 K": [0.22, 0.23, 0.29, null]}, "seebeck_mass_in_electron_masses": {"300 K": [0.17, 0.18, 0.21, null], "600 K": [0.18, 0.18, 0.22, null], "900 K": [0.19, 0.19, 0.24, null]}, "highest_power_factor_over_relaxation_time_1e10_W_per_m_K2_s": {"300 K": 1.6, "600 K": 4.4, "900 K": 10}, "doping_at_that_power_factor_per_cm3": {"300 K": 6e+18, "600 K": 2e+19, "900 K": 2e+20}, "seebeck_coefficient_at_that_power_factor_microvolt_per_K": {"300 K": -132, "600 K": -132, "900 K": -77}, "with_a_coefficient_of_at_least_100_microvolt_per_K": {"highest_power_factor_over_relaxation_time_1e10_W_per_m_K2_s": {"900 K": 8.4}, "doping_at_that_power_factor_per_cm3": {"900 K": 8e+19}, "seebeck_coefficient_at_that_power_factor_microvolt_per_K": {"900 K": -100}}, "gap_of_these_bands_eV": 1.2}, "ground_state": {"method": "r²SCAN", "program": "dft", "energy_above_hull_meV_per_atom": 68, "magnetic_order": "none"}, "notes_on_the_results": {"notes": ["The bands have a gap of 1.20 eV, against a gap of 1.42 eV without spin–orbit coupling.", "Within 0.3 eV of their bottom, the conduction bands have minima at Γ (one valley).", "The undoped values hang on the gap, and the coefficient above all on the assumption that electrons and holes have the same relaxation time. At 600 and 900 K they hold only for a perfect crystal, since a real one's defects can outnumber so few carriers. At 600 K the coefficient can be tens of μV/K off, since the sums count no state over 18 kT from the Fermi level. At 300 K the gap is too wide for the sums to give them.", "A null Seebeck coefficient at one doping is where the Fermi level would lie over 0.5 eV beyond the gap, which wasn't calculated.", "The highest power factor is sought among the dopings of 10¹⁷ to 10²¹ per cm³ that give the coefficient the carriers' own sign, and leave the Fermi level within 0.5 eV of the gap. At 900 K it is still rising at one of those limits. At 900 K its coefficient is under 100 μV/K in size, so the carriers' own conduction of heat would leave a poor thermoelectric."]}, "run_times": {"this_property": ["r²SCAN+SOC single point with band energies, 3 runs (4 atoms, 96 k-points): from 13 s (bands at 3 k-points) to 27 s (bands at 88 k-points) on 4 vCPUs (Intel Xeon), summing to 63 s.", "r²SCAN+SOC single point with band energies (4 atoms, 96 k-points, bands at 96 k-points): 15 s on 16 vCPUs (Intel Xeon).", "BoltzTraP2, band interpolation and Boltzmann transport (4 atoms, 8 bands, 213 irreducible k-points): 12 s on 4 vCPUs (AMD EPYC).", "BoltzTraP2, band interpolation and search for valleys (4 atoms, 8 bands, 213 irreducible k-points): 13 s on 4 vCPUs (AMD EPYC).", "Together these used 9.9 vCPU-minutes."]}}